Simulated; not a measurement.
{"formula": "Sr4BiP2", "space_group": "I-42d", "property": "relaxed structure and formation energy", "method": {"name": "r²SCAN+rVV10", "program": "our DFT code"}, "notes": ["A learned potential took the relaxation's first steps, and DFT finished it. No distortion of lower symmetry was looked for, except any that an order of spins or orbitals brings, so the crystal may be unstable against one.", "The values with spin–orbit coupling rest on a further run, with no atom moved. All the others leave it out. In our tests on six compounds, our DFT code and VASP differed by 0.01 eV per atom on average in the coupling's effect on the formation energy.", "The hull is built from a list of measured and predicted phases of these elements, in the same method. Most of those were relaxed by a learned potential and then loosely by DFT, which in a few left the potential's cell as it was.", "Without spin–orbit coupling, which lowers free atoms of Tl, Pb, Bi and Po, the cohesive energy is too high.", "The states at the Fermi level are averaged over about 0.1 eV.", "Our list of phases has no other structure of this formula, so none was compared."], "caution": "Some of these results are doubtful; see the notes after them.", "values": {"formation_energy_eV_per_atom": -1.147, "energy_above_hull_meV_per_atom": 96, "cohesive_energy_eV_per_atom": 3.64, "band_gap_eV": 0.0, "states_at_fermi_level_per_eV_per_atom": 0.82, "unenhanced_sommerfeld_coefficient_mJ_per_K2_per_mol_of_atoms": 1.94, "density_g_per_cm3": 4.77, "volume_Å3_per_atom": 30.9, "magnetic_order": "none", "formation_energy_with_spin_orbit_eV_per_atom": -1.161, "band_gap_with_spin_orbit_eV": 0.0, "states_at_fermi_level_with_spin_orbit_per_eV_per_atom": 0.66, "dimensions_of_bonding": 3, "is_polar": false, "nearest_neighbours_Å": {"Sr–P": 3.05, "Sr–Bi": 3.27}, "neighbours": {"Sr": "4 P at 3.05 to 3.51 Å and 2 Bi at 3.27 and 3.49 Å [SrP₄, with angles of 81 to 158°]", "Bi": "8 Sr (4 at 3.27 and 4 at 3.49 Å)", "P": "8 Sr at 3.05 to 3.51 Å"}, "shortest_distances_of_other_pairs_Å": {"Sr–Sr": 3.57}, "lowest_mixture_of_other_formulas": [{"formula": "Sr5P4", "space_group": "Cmce", "share_of_atoms": 0.514, "formation_energy_eV_per_atom": -1.302, "structure_is_by_analogy": true}, {"formula": "Sr3BiP", "space_group": "Pnma", "share_of_atoms": 0.286, "formation_energy_eV_per_atom": -1.222, "structure_is_by_analogy": true}, {"formula": "Sr4Bi3", "space_group": "Pbam", "share_of_atoms": 0.2, "formation_energy_eV_per_atom": -1.121, "structure_is_by_analogy": true}], "energy_above_that_mixture_meV_per_atom": 96}, "structure": {"cell": {"a": 9.566, "c": 9.455}, "sites": [["Sr", "16e", 0.0726, 0.1724, 0.3169], ["Bi", "4a", 0, 0, 0], ["P", "8d", 0.3764, 0.25, 0.125]], "relaxed_in": "r²SCAN+rVV10", "before_relaxation": {"source": "a calculated one from the Alexandria database", "space_group": "I-42d", "cell": {"a": 9.671, "c": 9.536}, "sites": [["Sr", "16e", 0.07, 0.1733, 0.3194], ["Bi", "4a", 0, 0, 0], ["P", "8d", 0.3793, 0.25, 0.125]]}}, "notes_on_the_results": {"notes": ["Through its 4 P, Sr shares a face with 1 Sr, edges with 5 Sr, and corners with 15 Sr (Sr–P–Sr 68 to 163°). That count leaves out Bi.", "The formation energy is relative to fcc Sr (ferromagnetic in r²SCAN+rVV10, unlike the real metal; the moments lower that metal by about 8 meV per Sr atom), rhombohedral Bi and black P (measured enthalpies usually start from red P or else from white P, which lies higher).", "The Sr₄Bi₃ in the mixture lies 22 meV per atom below a measured form, which is in space group I-43d (COD 4344124).", "No lower state came from starting with parallel or opposed spins.", "Spin–orbit coupling's change in the states at the Fermi level is so large that it may come from a sharp peak in the density of states, and is then unreliable."], "on_the_method": {"known_error": "On compounds with a large volume per atom in our tests, it missed measured formation enthalpies by 0.06 eV per atom and volumes by 1.7% on average. Its competing phases and elements may have used any of our builds. Put on one zero, their energies agreed within 0.13 meV per atom in nine of ten, but about one magnetic run in fifty ended in another state."}}, "run_times": {"relaxation_and_ground_state": ["The learned potential PET-MAD, first guess at the structure, which DFT may not use (14 atoms): 11 s on 4 vCPUs (Intel Xeon).", "Our DFT code, r²SCAN+rVV10 single point, 5 runs (14 atoms): from 17 s (72 k-points, light settings) to 36 s (72 k-points, spin-polarised, light settings) on 4 vCPUs (Intel Xeon), summing to 2.2 min.", "Our DFT code, r²SCAN+rVV10 single point, 3 runs: from 13 s (14 atoms, 72 k-points, spin-polarised, light settings) to 33 s (28 atoms, 64 k-points, spin-polarised, light settings) on 16 vCPUs, summing to 60 s.", "Our DFT code, r²SCAN+rVV10 relaxation (14 atoms, 5×5×5 k-mesh, 5 steps): 17 s on 16 vCPUs (AMD EPYC).", "Our DFT code, r²SCAN+rVV10 single point with band energies (14 atoms, 5×5×5 k-mesh, bands at 59 k-points): 14 s on 16 vCPUs (AMD EPYC).", "Our DFT code, r²SCAN+rVV10 single point with density of states (14 atoms, 45 k-points, 360-point k-mesh for the density of states): 17 s on 16 vCPUs (Intel Xeon).", "Our DFT code, r²SCAN+rVV10+SOC single point with density of states (14 atoms, 45 k-points, 360-point k-mesh for the density of states): 85 s on 16 vCPUs (Intel Xeon).", "Together these used 61 vCPU-minutes."]}}